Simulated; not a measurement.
{"layers_of": "CH3", "formula": "CH3", "series": "Only the coverage changes.", "face": "IrSi(011)", "about": "Part of a network of reactions for the thermal atomic layer deposition of IrSi on itself. The slab was cut from the crystal at rev-vdW-DF2's lattice (a = 5.556, b = 3.295, c = 6.265 Å), and is 7.4 Å thick, with its lowest 50% of atoms held and Si outermost. In rev-vdW-DF2 it had the lowest surface energy, by only 1 to 3%, of 38 endings of 9 low-index faces that aren't polar, each in its smallest cell, at chemical potentials midway between those of the film's equilibria with its two neighbouring solids. In rev-vdW-DF2's tests of this slab with Cl, CO and an adatom, a finer k-mesh than the energies' moved an energy of adsorption by up to 0.03 eV (1.6%), and more held layers by 0.07 eV (4.1%), where the percentages are of those energies' mean size.", "method": "Plane-wave PAW DFT in our DFT code. rev-vdW-DF2 made the structures and vibrations, from starts that learned potentials proposed, and r²SCAN+rVV10, optB88-vdW and RPBE are single points on those structures. optB88-vdW is close kin to rev-vdW-DF2, so their agreement shows little. RPBE has no dispersion, so it binds large fragments too weakly, to the slab and to each other. A star marks what is adsorbed. Energies are electronic, with no zero-point energy unless they say so. PET-MAD ran with D3 dispersion. The slab is Ir48Si48, with its lowest 48 atoms held, in a cell of 1.57 nm² by 25 Å, with a dipole correction. Its k-mesh is 2×2 shifted for structures and 2×2 shifted for energies, which are extrapolated from a Gaussian smearing of 0.2 eV. Each energy had a search for lower electronic states. rev-vdW-DF2's also tested for a magnet, and the other methods have spin only where it found one. Each layer is the lowest that was found with every copy whole and touching the slab, and with no atom of the slab over about 1.8 Å from its site. It has to repeat with the cell, so an order that doesn't fit is missed. Copies may not come within bonding distance, of about 1.25 single bonds, except by metal, Si or B atoms, or as bare P. Nothing here tests a layer against breaking up, or against a compound of the film.", "known_errors": ["Against 9 binding energies of H, O and small molecules on Ru, Rh and Ir, derived from measurements, the mean absolute error was 0.33 eV (29% of the mean size) in rev-vdW-DF2, 0.49 (43%) in r²SCAN+rVV10, 0.33 (29%) in optB88-vdW and 0.29 (25%) in RPBE. In rev-vdW-DF2, all of them were too strong. RPBE's error is mostly that of NH₃ and two alkanes, which it binds too weakly or not at all. In rev-vdW-DF2, 7 differences between them of over 0.2 eV (0.61 on average) were 25% off, and 100% had the right sign. So rev-vdW-DF2 missed our pass mark (0.2 eV and 25%, with differences under 50% off and 85% right in sign). Trends between faces are barely tested. No measured case had a halogen, a precursor or a large ligand, or was on Mo or a compound.", "Against the 7 densest layers seen in vacuum on Ru and Rh, the mean absolute error was 0.10 of a layer (17% of the mean size) in rev-vdW-DF2, 0.14 (23%) in r²SCAN+rVV10, 0.10 (17%) in optB88-vdW and 0.08 (14%) in RPBE. Ours end where one more molecule binds by under 30 kT, partly at assumed temperatures, and Cl's and Br's were 56% and 31% too dense in rev-vdW-DF2, though slow sticking may limit the measured ones. Against 2 measured falls of binding with coverage on Ru, the mean absolute error was 0.18 eV (41% of the mean size) in rev-vdW-DF2, 0.15 (34%) in r²SCAN+rVV10, 0.18 (40%) in optB88-vdW and 0.07 (16%) in RPBE. So rev-vdW-DF2 met our pass mark (20% in the layers, and 0.2 eV and 50% in the falls). No measured case was of a large ligand, or on Mo or a compound.", "For 42 random fragments and faces, a search twice as long from another seed differed by 0.010 eV a copy on average over 216 counts (4% of their mean change with coverage), and 0.24 at worst, where no atom of the slab had moved by over 0.8 Å. Where one had, it was 0.037 eV a copy on average over 69 counts (11% of their mean change with coverage), and 0.23 at worst.", "In 54 random cases with no spin in the narrower cells, VASP's r²SCAN+rVV10 gave the changes in a copy's mean energy with coverage within 0.011 eV of this program's on average (2.4% of their mean size), and 0.05 eV at worst."], "search": "At each count the learned potential PET-MAD began 64 to 96 relaxations, of ordered and random arrangements and of changes to the lowest. Another learned potential also ranked the lowest, with short anneals. DFT relaxed up to 4 of each count, and a lower one may exist.", "reaction": "CH3(g) → CH3*", "how_to_read": "A further copy's energy is the mean for those added since the row before. Structures have z from the clean slab's highest atom, and leave out H. Distances between copies leave out H. Only the last listed copy vibrates, with everything else still, and it needn't be a typical one.", "clean_face_in_rev-vdW-DF2": {"sides_Å": [[13.18, 0.0], [-5.57, 11.94]], "repeats_of_its_smallest_cell": 4, "work_function_eV": 4.95, "highest_atoms_Å": "Si 3.93 8.14 -1.54; Si -0.75 11.13 -1.54; Si 8.62 5.16 -1.54; Si 0.13 2.17 -1.54; Si 5.28 11.49 -1.54; Si 6.16 2.53 -1.54; Si -3.21 8.50 -1.54; Si 1.47 5.52 -1.54; Ir 6.87 0.32 -0.82; Ir 2.18 3.30 -0.82; Ir 5.99 9.27 -0.82; Ir -2.50 6.29 -0.82; Ir 1.63 7.85 -0.82; Ir -3.06 10.84 -0.82; Ir 6.31 4.87 -0.82; Ir 11.00 1.88 -0.82; Ir 7.51 11.87 -0.60; Ir 8.39 2.92 -0.60; Ir -0.98 8.88 -0.60; Ir 3.71 5.90 -0.60; Ir 3.34 10.33 -0.60; Ir 4.22 1.38 -0.60; Ir 8.02 7.35 -0.60; Ir -0.47 4.36 -0.60; Si 1.00 10.04 0.00; Si 1.89 1.09 0.00; Si 5.69 7.06 0.00; Si 10.38 4.07 0.00; Si 9.12 0.68 0.00; Si 4.43 3.66 0.00; Si 8.24 9.63 0.00; Si -0.25 6.65 0.00"}, "layers": [{"copies": 1, "per_nm²": 0.6, "each_further_copy_eV": {"rev-vdW-DF2": -2.7, "r²SCAN+rVV10": -2.71, "optB88-vdW": -2.66, "RPBE": -2.3, "range": "0.41 eV, 16% of their mean size (0.05 eV without RPBE)", "signs": "agree"}, "in_rev-vdW-DF2": {"copies_by_their_bonds": {"C to 1 Si": 1}, "bonds_to_the_slab_Å": {"C–Si": "1.89"}, "mean_bader_charge_e": -0.63, "work_function_eV": 4.87, "largest_move_of_a_slab_atom_Å": 0.24, "the_last_copy's_wavenumbers_cm-1": "94 116 145 541 716 742 1211 1387 1393 2933 3016 3020", "structure_Å": "C 8.46 9.51 2.10"}}, {"copies": 4, "per_nm²": 2.5, "each_further_copy_eV": {"rev-vdW-DF2": -2.72, "r²SCAN+rVV10": -2.71, "optB88-vdW": -2.68, "RPBE": -2.32, "range": "0.40 eV, 15% of their mean size (0.04 eV without RPBE)", "signs": "agree"}, "mean_of_all_copies_eV": {"rev-vdW-DF2": -2.71, "r²SCAN+rVV10": -2.71, "optB88-vdW": -2.68, "RPBE": -2.31}, "in_rev-vdW-DF2": {"copies_by_their_bonds": {"C to 1 Si": 4}, "bonds_to_the_slab_Å": {"C–Si": "1.89"}, "to_the_nearest_other_copy_Å": "5.57", "mean_bader_charge_e": -0.64, "work_function_eV": 4.7, "largest_move_of_a_slab_atom_Å": 0.23, "the_last_copy's_wavenumbers_cm-1": "97 112 139 537 717 742 1208 1388 1393 2929 3014 3020", "structure_Å": "C 4.61 3.49 2.08; C 10.14 4.16 2.08; C 0.77 10.13 2.08; C 8.42 9.46 2.08"}}, {"copies": 8, "per_nm²": 5.1, "each_further_copy_eV": {"rev-vdW-DF2": -2.64, "r²SCAN+rVV10": -2.57, "optB88-vdW": -2.65, "RPBE": -2.19, "range": "0.46 eV, 18% of their mean size (0.08 eV without RPBE)", "signs": "agree"}, "mean_of_all_copies_eV": {"rev-vdW-DF2": -2.67, "r²SCAN+rVV10": -2.64, "optB88-vdW": -2.66, "RPBE": -2.25}, "in_rev-vdW-DF2": {"copies_by_their_bonds": {"C to 1 Si": 8}, "bonds_to_the_slab_Å": {"C–Si": "1.89 to 1.90"}, "to_the_nearest_other_copy_Å": "3.71 to 3.73", "mean_bader_charge_e": -0.64, "work_function_eV": 4.48, "largest_move_of_a_slab_atom_Å": 0.23, "the_last_copy's_wavenumbers_cm-1": "80 123 165 530 712 734 1204 1391 1392 2934 3012 3031", "structure_Å": "C 9.30 0.52 2.06; C 4.57 3.49 2.07; C -0.07 6.49 2.06; C 8.40 9.46 2.06; C 0.77 10.11 2.06; C 1.68 1.17 2.06; C 10.15 4.13 2.06; C 5.47 7.15 2.06"}}, {"copies": 10, "per_nm²": 6.4, "each_further_copy_eV": {"rev-vdW-DF2": -1.84, "r²SCAN+rVV10": -1.78, "optB88-vdW": -1.78, "RPBE": -1.02, "range": "0.82 eV, 51% of their mean size (0.06 eV without RPBE)", "signs": "agree"}, "mean_of_all_copies_eV": {"rev-vdW-DF2": -2.51, "r²SCAN+rVV10": -2.47, "optB88-vdW": -2.49, "RPBE": -2.01}, "in_rev-vdW-DF2": {"copies_by_their_bonds": {"C to 1 Si": 8, "C to 1 Ir": 2}, "bonds_to_the_slab_Å": {"C–Ir": "2.16", "C–Si": "1.90"}, "to_the_nearest_other_copy_Å": "3.09 to 3.65", "mean_bader_charge_e": -0.54, "work_function_eV": 4.43, "largest_move_of_a_slab_atom_Å": 0.28, "the_last_copy_is_bonded": "C to 1 Ir", "the_last_copy's_wavenumbers_cm-1": "188 230 334 466 773 813 1205 1403 1423 2903 3003 3071", "structure_Å": "C 8.89 0.46 2.10; C 4.60 3.47 2.06; C -0.48 6.43 2.10; C 8.41 9.44 2.06; C 0.52 10.26 2.01; C 1.85 1.07 2.08; C 9.90 4.29 2.01; C 5.66 7.04 2.08; C 2.29 7.54 1.32; C -1.51 1.57 1.32"}}, {"copies": 12, "per_nm²": 7.6, "each_further_copy_eV": {"rev-vdW-DF2": -1.73, "r²SCAN+rVV10": -1.71, "optB88-vdW": -1.66, "RPBE": -0.82, "range": "0.91 eV, 61% of their mean size (0.07 eV without RPBE)", "signs": "agree"}, "mean_of_all_copies_eV": {"rev-vdW-DF2": -2.38, "r²SCAN+rVV10": -2.34, "optB88-vdW": -2.35, "RPBE": -1.81}, "in_rev-vdW-DF2": {"copies_by_their_bonds": {"C to 1 Si": 8, "C to 1 Ir": 4}, "bonds_to_the_slab_Å": {"C–Ir": "2.15", "C–Si": "1.90 to 1.91"}, "to_the_nearest_other_copy_Å": "3.06 to 3.18", "mean_bader_charge_e": -0.48, "work_function_eV": 4.38, "largest_move_of_a_slab_atom_Å": 0.29, "the_last_copy_is_bonded": "C to 1 Ir", "the_last_copy's_wavenumbers_cm-1": "194 242 362 474 767 818 1208 1400 1428 2879 3031 3103", "structure_Å": "C 8.43 9.49 2.05; C -0.06 6.50 2.05; C 4.63 3.52 2.05; C 9.31 0.53 2.05; C 5.60 6.75 2.09; C 10.29 3.76 2.09; C -3.77 12.72 2.09; C 0.92 9.73 2.09; C 5.36 9.69 1.28; C 10.04 6.71 1.28; C 1.55 3.72 1.28; C 6.24 0.74 1.28"}}, {"copies": 14, "per_nm²": 8.9, "each_further_copy_eV": {"rev-vdW-DF2": -1.52, "r²SCAN+rVV10": -1.45, "optB88-vdW": -1.44, "RPBE": -0.58, "range": "0.94 eV, 75% of their mean size (0.08 eV without RPBE)", "signs": "agree"}, "mean_of_all_copies_eV": {"rev-vdW-DF2": -2.25, "r²SCAN+rVV10": -2.21, "optB88-vdW": -2.22, "RPBE": -1.63}, "in_rev-vdW-DF2": {"copies_by_their_bonds": {"C to 1 Si": 8, "C to 1 Ir": 6}, "bonds_to_the_slab_Å": {"C–Ir": "2.14 to 2.15", "C–Si": "1.90 to 1.92"}, "to_the_nearest_other_copy_Å": "2.96 to 3.27", "mean_bader_charge_e": -0.44, "work_function_eV": 4.3, "largest_move_of_a_slab_atom_Å": 0.3, "the_last_copy_is_bonded": "C to 1 Ir", "the_last_copy's_wavenumbers_cm-1": "215 243 344 470 743 811 1215 1387 1428 2820 3047 3117", "structure_Å": "C 3.44 12.38 2.12; C 1.91 0.61 2.07; C 4.36 3.40 2.10; C 5.30 9.76 1.24; C 10.18 3.91 2.13; C -3.01 6.88 1.27; C 1.45 3.74 1.24; C 8.36 9.47 2.05; C 5.14 6.92 2.05; C 7.11 4.56 1.21; C -0.03 6.48 2.04; C 11.86 1.46 1.21; C 0.84 9.67 2.07; C 6.04 0.69 1.21"}}, {"copies": 16, "per_nm²": 10.2, "each_further_copy_eV": {"rev-vdW-DF2": -1.41, "r²SCAN+rVV10": -1.36, "optB88-vdW": -1.32, "RPBE": -0.41, "range": "1.00 eV, 89% of their mean size (0.09 eV without RPBE)", "signs": "agree"}, "mean_of_all_copies_eV": {"rev-vdW-DF2": -2.15, "r²SCAN+rVV10": -2.11, "optB88-vdW": -2.11, "RPBE": -1.48}, "in_rev-vdW-DF2": {"copies_by_their_bonds": {"C to 1 Si": 8, "C to 1 Ir": 8}, "bonds_to_the_slab_Å": {"C–Ir": "2.14 to 2.15", "C–Si": "1.92"}, "to_the_nearest_other_copy_Å": "3.05", "mean_bader_charge_e": -0.41, "work_function_eV": 4.19, "largest_move_of_a_slab_atom_Å": 0.27, "the_last_copy_is_bonded": "C to 1 Ir", "the_last_copy's_wavenumbers_cm-1": "260 308 381 478 741 818 1214 1401 1433 2874 3069 3138", "structure_Å": "C 9.01 0.37 2.10; C 1.66 0.86 2.10; C 4.33 3.36 2.10; C 5.26 9.82 1.19; C 10.15 3.85 2.10; C -3.23 6.83 1.19; C 1.46 3.84 1.19; C 8.13 9.33 2.10; C 5.46 6.83 2.10; C 7.11 4.44 1.19; C -0.36 6.34 2.10; C 11.80 1.45 1.19; C 0.77 9.82 2.10; C 6.14 0.86 1.19; C 2.43 7.42 1.19; C -2.26 10.41 1.19"}}, {"copies": 18, "per_nm²": 11.4, "each_further_copy_eV": {"rev-vdW-DF2": 0.81, "r²SCAN+rVV10": 0.93, "optB88-vdW": 1.03, "RPBE": 1.8, "range": "0.99 eV, 87% of their mean size (0.22 eV without RPBE)", "signs": "agree"}, "mean_of_all_copies_eV": {"rev-vdW-DF2": -1.82, "r²SCAN+rVV10": -1.77, "optB88-vdW": -1.76, "RPBE": -1.12}, "in_rev-vdW-DF2": {"copies_by_their_bonds": {"C to 1 Ir": 9, "C to 1 Si": 8, "C to 2 Ir; H to 1 Ir": 1}, "bonds_to_the_slab_Å": {"C–Ir": "2.12 to 2.39", "C–Si": "1.92 to 1.95", "H–Ir": "1.85"}, "to_the_nearest_other_copy_Å": "2.73 to 3.04", "mean_bader_charge_e": -0.38, "work_function_eV": 4.11, "largest_move_of_a_slab_atom_Å": 0.42, "the_last_copy_is_bonded": "C to 2 Ir; H to 1 Ir", "the_last_copy's_wavenumbers_cm-1": "263 331 436 486 750 887 1293 1328 1546 2186 3035 3126", "structure_Å": "C 4.34 3.50 2.08; C 7.52 2.52 1.40; C -2.98 10.59 1.36; C 1.47 9.93 2.07; C 1.48 1.10 2.13; C -0.95 8.68 1.56; C 9.17 0.26 2.13; C 1.53 3.81 1.07; C 7.12 5.19 1.02; C 7.91 9.17 2.09; C 2.32 7.33 1.12; C 11.79 1.31 1.09; C 9.94 6.62 1.30; C 5.21 9.71 1.09; C -0.24 5.91 2.12; C 5.17 6.87 2.05; C 10.37 3.73 2.12; C -0.13 12.26 1.01"}}, {"copies": 19, "per_nm²": 12.1, "each_further_copy_eV": {"rev-vdW-DF2": 0.84, "r²SCAN+rVV10": 0.99, "optB88-vdW": 1.04, "RPBE": 1.84, "range": "1.00 eV, 85% of their mean size (0.20 eV without RPBE)", "signs": "agree"}, "mean_of_all_copies_eV": {"rev-vdW-DF2": -1.68, "r²SCAN+rVV10": -1.63, "optB88-vdW": -1.61, "RPBE": -0.96}, "in_rev-vdW-DF2": {"copies_by_their_bonds": {"C to 1 Ir": 10, "C to 1 Si": 8, "C to 2 Ir; H to 1 Ir": 1}, "bonds_to_the_slab_Å": {"C–Ir": "2.11 to 2.39", "C–Si": "1.94 to 1.96", "H–Ir": "1.84"}, "to_the_nearest_other_copy_Å": "2.71 to 3.06", "mean_bader_charge_e": -0.37, "work_function_eV": 4.09, "largest_move_of_a_slab_atom_Å": 0.49, "the_last_copy_is_bonded": "C to 1 Ir", "the_last_copy's_wavenumbers_cm-1": "315 369 428 476 766 806 1206 1432 1464 3111 3201 3212", "structure_Å": "C 9.77 3.77 2.04; C 4.51 9.20 0.97; C 11.78 2.23 0.94; C 0.96 10.18 2.15; C 6.93 4.30 1.11; C 4.41 2.89 2.09; C 1.61 7.51 1.41; C 1.46 0.97 2.13; C 8.34 9.27 2.15; C -2.20 11.24 1.04; C 6.19 6.97 2.05; C -0.51 5.79 2.12; C 3.75 5.70 1.56; C 9.71 6.53 1.13; C 1.49 3.65 1.17; C -1.57 8.64 1.51; C 9.16 0.49 2.08; C 6.30 0.84 1.07; C 6.54 11.43 1.34"}}, {"copies": 20, "per_nm²": 12.7, "mean_of_all_copies_eV": {"rev-vdW-DF2": -1.49, "r²SCAN+rVV10": -1.39, "optB88-vdW": -1.45, "RPBE": -0.79}, "in_rev-vdW-DF2": {"copies_by_their_bonds": {"C to 1 Si": 12, "C to 2 Ir; H to 1 Ir": 4, "C to 1 Ir": 4}, "bonds_to_the_slab_Å": {"C–Ir": "2.11 to 2.23", "C–Si": "1.90 to 1.98", "H–Ir": "1.76"}, "to_the_nearest_other_copy_Å": "2.68 to 2.83", "mean_bader_charge_e": -0.46, "work_function_eV": 3.98, "largest_move_of_a_slab_atom_Å": 0.91, "the_last_copy_is_bonded": "C to 1 Ir", "the_last_copy's_wavenumbers_cm-1": "293 373 462 530 781 834 1246 1431 1486 3061 3136 3173", "structure_Å": "C 5.46 0.31 0.78; C 8.89 8.55 2.59; C 1.83 1.22 2.28; C -1.20 7.51 1.67; C 0.95 10.18 2.28; C 7.29 10.50 1.67; C 5.08 2.58 2.59; C 9.27 6.28 0.78; C 0.78 3.30 0.78; C 11.50 1.60 1.60; C 2.13 7.57 1.60; C 8.17 1.54 1.67; C 0.40 5.56 2.59; C 4.20 11.53 2.59; C 4.58 9.27 0.78; C 10.32 4.21 2.28; C 3.48 4.53 1.67; C 5.63 7.19 2.28; C 6.81 4.58 1.60; C -2.56 10.55 1.61"}}], "denser_layers": "The search stopped once further copies bound over 3.5 eV more weakly than a lone one on PET-MAD. Beyond 16 in the cell further copies are unbound against CH3(g) in every method, so those rows are forced packings. A real layer may saturate well before that, or take up more by rebuilding the face further.", "whether_the_methods_agree_on_further_copies": {"margin_eV": 0.05, "on_each_member's_sign": {"agree": 9, "disagree": 0}, "on_each_pair's_order": {"agree": 32, "disagree": 0, "too_close_to_tell": 4}}, "doubts": ["Some of these results are doubtful; see the notes after them."], "notes_on_the_results": {"doubts": ["With 20 in the cell, atoms of the slab move by up to 0.9 Å, which the listed structures don't show. So those energies include a lifting of atoms or a rebuilding of the face, which wasn't searched for itself. They can lie several eV a cell above the lowest, so no further copy's energy is listed between such a row and the next."]}, "run_times": ["a search for a fragment's layers with the learned potential PET-MAD (176 atoms): 4,402 s on 16 vCPUs (AMD EPYC).", "anneals by molecular dynamics, and relaxations with a learned potential, and not DFT, 10 runs (100 to 176 atoms): 90 to 135 s each on one shared H100.", "relaxations with a learned potential, and not DFT, 10 runs (100 to 176 atoms): 1 to 2 s each on one shared H100.", "rev-vdW-DF2 relaxation of a slab in our DFT code, 38 runs (96 to 176 atoms): 55 to 680 s each on 16 vCPUs (AMD EPYC).", "rev-vdW-DF2 single point on a slab in our DFT code, with a search for lower electronic states, 12 runs (96 to 176 atoms): 29 to 514 s each on 16 vCPUs (AMD EPYC).", "r²SCAN+rVV10 single point on a slab in our DFT code, with a search for lower electronic states, 11 runs (96 to 176 atoms): 116 to 251 s each on 16 vCPUs (AMD EPYC).", "optB88-vdW single point on a slab in our DFT code, with a search for lower electronic states, 11 runs (96 to 176 atoms): 31 to 80 s each on 16 vCPUs (AMD EPYC).", "RPBE single point on a slab in our DFT code, with a search for lower electronic states, 11 runs (96 to 176 atoms): 21 to 51 s each on 16 vCPUs (AMD EPYC).", "rev-vdW-DF2 force constants of an adsorbate by finite differences in our DFT code, 10 runs (100 to 176 atoms): 657 to 1,073 s each on 16 vCPUs (AMD EPYC, Intel Xeon)."]}